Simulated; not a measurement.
{"formula": "Cs3(B12H12)Br", "space_group": "R-3m", "property": "infrared spectrum", "method": {"name": "r²SCAN, from the harmonic vibrations at Γ and the Born charges", "program": "dft", "known_error": "In our tests of r²SCAN on 200 measured infrared and Raman lines of 41 crystals, half of the frequencies were within 1.6% and nine in ten within 7%, soft ones worst, but no intensity was compared with a measurement."}, "notes": ["By symmetry, the optical modes are 8A1g + 12Eg, seen in Raman spectra alone; 10A2u + 15Eu, seen in infrared spectra alone; and 5A1u + 4A2g, seen in neither.", "Only a few kinds of bond are examined in naming a mode's motion, so it may also stretch others.", "The lines are at their harmonic, transverse frequencies. Stability away from Γ wasn't calculated. Intensities are areas, averaged over directions and for a mole of the formula as it's written. A relative one has the largest as 100, and is null where symmetry forbids the line. Brackets give the direction of the field that is absorbed. Only the main shares of the kinetic energy are given.", "Harmonic stretches of bonds to H lie several per cent above the real ones.", "The remaining notes are on the crystal's structure and ground state.", "The gap in r²SCAN is typically 20 to 30% too narrow, by our tests."], "values": {"infrared_active_lines": 25, "strongest_line_cm-1": 2539, "its_intensity_km_per_mol": 2079, "total_intensity_km_per_mol": 5163, "highest_polar_longitudinal_frequency_cm-1": 2588, "lines": [{"frequency_cm-1": 43, "symmetry": "A1u", "relative_intensity": null, "raman_active": false, "kinetic_energy": "Cs 100%"}, {"frequency_cm-1": 43, "symmetry": "Eu (⊥ c)", "relative_intensity": 0, "raman_active": false, "kinetic_energy": "Cs 87%"}, {"frequency_cm-1": 45, "symmetry": "A2u (∥ c)", "relative_intensity": 0, "raman_active": false, "kinetic_energy": "Cs 57%, Br 28%"}, {"frequency_cm-1": 48, "symmetry": "Eu (⊥ c)", "relative_intensity": 0, "raman_active": false, "kinetic_energy": "Cs 85%"}, {"frequency_cm-1": 75, "symmetry": "A2u (∥ c)", "relative_intensity": 5, "raman_active": false, "kinetic_energy": "B 37%, Cs 36%, Br 24%"}, {"frequency_cm-1": 83, "symmetry": "Eu (⊥ c)", "relative_intensity": 6, "raman_active": false, "kinetic_energy": "B 65%, Cs 25%", "motion": "shifts B₁₂H₁₂ groups"}, {"frequency_cm-1": 83, "symmetry": "A2u (∥ c)", "relative_intensity": 0, "raman_active": false, "kinetic_energy": "Cs 43%, Br 36%, B 19%"}, {"frequency_cm-1": 85, "symmetry": "Eu (⊥ c)", "relative_intensity": 5, "raman_active": false, "kinetic_energy": "Br 60%, Cs 39%"}, {"frequency_cm-1": 122, "symmetry": "Eg", "relative_intensity": null, "raman_active": true, "kinetic_energy": "B 80%, H 20%", "motion": "turns B₁₂H₁₂ groups"}, {"frequency_cm-1": 126, "symmetry": "A2g", "relative_intensity": null, "raman_active": false, "kinetic_energy": "B 81%, H 19%", "motion": "turns B₁₂H₁₂ groups"}, {"frequency_cm-1": 545, "symmetry": "Eu (⊥ c)", "relative_intensity": 0, "raman_active": false, "kinetic_energy": "B 86%", "motion": "stretches B–B antisymmetrically"}, {"frequency_cm-1": 552, "symmetry": "Eu (⊥ c)", "relative_intensity": 0, "raman_active": false, "kinetic_energy": "B 86%", "motion": "stretches B–B antisymmetrically"}, {"frequency_cm-1": 556, "symmetry": "A1u", "relative_intensity": null, "raman_active": false, "kinetic_energy": "B 88%", "motion": "stretches B–B antisymmetrically"}, {"frequency_cm-1": 589, "symmetry": "A1g", "relative_intensity": null, "raman_active": true, "kinetic_energy": "B 89%", "motion": "stretches B–B antisymmetrically"}, {"frequency_cm-1": 593, "symmetry": "Eg", "relative_intensity": null, "raman_active": true, "kinetic_energy": "B 89%", "motion": "stretches B–B antisymmetrically"}, {"frequency_cm-1": 597, "symmetry": "Eg", "relative_intensity": null, "raman_active": true, "kinetic_energy": "B 91%", "motion": "stretches B–B antisymmetrically"}, {"frequency_cm-1": 687, "symmetry": "A1g", "relative_intensity": null, "raman_active": true, "kinetic_energy": "B 69%, H 31%", "motion": "stretches B–B antisymmetrically"}, {"frequency_cm-1": 687, "symmetry": "Eg", "relative_intensity": null, "raman_active": true, "kinetic_energy": "B 72%, H 28%", "motion": "stretches B–B antisymmetrically"}, {"frequency_cm-1": 700, "symmetry": "A2g", "relative_intensity": null, "raman_active": false, "kinetic_energy": "B 75%, H 25%", "motion": "stretches B–B antisymmetrically"}, {"frequency_cm-1": 719, "symmetry": "A2u (∥ c)", "relative_intensity": 2, "raman_active": false, "kinetic_energy": "B 52%, H 48%"}, {"frequency_cm-1": 733, "symmetry": "Eu (⊥ c)", "relative_intensity": 2, "raman_active": false, "kinetic_energy": "B 55%, H 45%", "motion": "stretches B–B"}, {"frequency_cm-1": 758, "symmetry": "A2u (∥ c)", "relative_intensity": 0, "raman_active": false, "kinetic_energy": "H 59%, B 41%", "motion": "bends B₁₂H₁₂ groups"}, {"frequency_cm-1": 762, "symmetry": "A1g", "relative_intensity": null, "raman_active": true, "kinetic_energy": "B 90%", "motion": "stretches B–B symmetrically"}, {"frequency_cm-1": 771, "symmetry": "Eu (⊥ c)", "relative_intensity": 0, "raman_active": false, "kinetic_energy": "B 82%, H 18%", "motion": "stretches B–B"}, {"frequency_cm-1": 772, "symmetry": "A2u (∥ c)", "relative_intensity": 0, "raman_active": false, "kinetic_energy": "B 91%", "motion": "stretches B–B"}, {"frequency_cm-1": 777, "symmetry": "A1u", "relative_intensity": null, "raman_active": false, "kinetic_energy": "B 57%, H 43%", "motion": "stretches B–B antisymmetrically"}, {"frequency_cm-1": 778, "symmetry": "A1g", "relative_intensity": null, "raman_active": true, "kinetic_energy": "H 62%, B 38%", "motion": "bends B₁₂H₁₂ groups"}, {"frequency_cm-1": 779, "symmetry": "Eu (⊥ c)", "relative_intensity": 0, "raman_active": false, "kinetic_energy": "B 60%, H 40%", "motion": "stretches B–B antisymmetrically"}, {"frequency_cm-1": 782, "symmetry": "Eg", "relative_intensity": null, "raman_active": true, "kinetic_energy": "H 61%, B 39%", "motion": "bends B₁₂H₁₂ groups"}, {"frequency_cm-1": 799, "symmetry": "Eg", "relative_intensity": null, "raman_active": true, "kinetic_energy": "H 58%, B 42%", "motion": "bends B₁₂H₁₂ groups"}, {"frequency_cm-1": 874, "symmetry": "A2u (∥ c)", "relative_intensity": 0, "raman_active": false, "kinetic_energy": "B 61%, H 39%", "motion": "stretches B–B antisymmetrically"}, {"frequency_cm-1": 893, "symmetry": "Eu (⊥ c)", "relative_intensity": 0, "raman_active": false, "kinetic_energy": "B 52%, H 48%"}, {"frequency_cm-1": 899, "symmetry": "A1u", "relative_intensity": null, "raman_active": false, "kinetic_energy": "H 57%, B 43%", "motion": "bends B₁₂H₁₂ groups"}, {"frequency_cm-1": 947, "symmetry": "A1g", "relative_intensity": null, "raman_active": true, "kinetic_energy": "H 68%, B 32%", "motion": "bends B₁₂H₁₂ groups"}, {"frequency_cm-1": 950, "symmetry": "Eu (⊥ c)", "relative_intensity": 0, "raman_active": false, "kinetic_energy": "H 85%", "motion": "bends B₁₂H₁₂ groups"}, {"frequency_cm-1": 951, "symmetry": "Eg", "relative_intensity": null, "raman_active": true, "kinetic_energy": "H 64%, B 36%", "motion": "bends B₁₂H₁₂ groups"}, {"frequency_cm-1": 961, "symmetry": "A1g", "relative_intensity": null, "raman_active": true, "kinetic_energy": "B 65%, H 35%", "motion": "stretches B–B"}, {"frequency_cm-1": 961, "symmetry": "Eg", "relative_intensity": null, "raman_active": true, "kinetic_energy": "H 53%, B 47%", "motion": "bends B₁₂H₁₂ groups"}, {"frequency_cm-1": 972, "symmetry": "Eg", "relative_intensity": null, "raman_active": true, "kinetic_energy": "B 53%, H 47%"}, {"frequency_cm-1": 974, "symmetry": "Eu (⊥ c)", "relative_intensity": 0, "raman_active": false, "kinetic_energy": "H 87%", "motion": "bends B₁₂H₁₂ groups"}, {"frequency_cm-1": 978, "symmetry": "A2g", "relative_intensity": null, "raman_active": false, "kinetic_energy": "H 76%, B 24%", "motion": "bends B₁₂H₁₂ groups"}, {"frequency_cm-1": 989, "symmetry": "Eg", "relative_intensity": null, "raman_active": true, "kinetic_energy": "H 66%, B 34%", "motion": "bends B₁₂H₁₂ groups"}, {"frequency_cm-1": 995, "symmetry": "A1u", "relative_intensity": null, "raman_active": false, "kinetic_energy": "H 88%", "motion": "bends B₁₂H₁₂ groups"}, {"frequency_cm-1": 996, "symmetry": "A2g", "relative_intensity": null, "raman_active": false, "kinetic_energy": "H 80%, B 20%", "motion": "bends B₁₂H₁₂ groups"}, {"frequency_cm-1": 1073, "symmetry": "A2u (∥ c)", "relative_intensity": 4, "raman_active": false, "kinetic_energy": "H 54%, B 46%"}, {"frequency_cm-1": 1093, "symmetry": "Eu (⊥ c)", "relative_intensity": 8, "raman_active": false, "kinetic_energy": "H 59%, B 41%", "motion": "bends B₁₂H₁₂ groups"}, {"frequency_cm-1": 2531, "symmetry": "A2u (∥ c)", "relative_intensity": 0, "raman_active": false, "kinetic_energy": "H 91%", "motion": "stretches B–H"}, {"frequency_cm-1": 2535, "symmetry": "Eg", "relative_intensity": null, "raman_active": true, "kinetic_energy": "H 91%", "motion": "stretches B–H"}, {"frequency_cm-1": 2539, "symmetry": "Eu (⊥ c)", "relative_intensity": 100, "raman_active": false, "kinetic_energy": "H 91%", "motion": "stretches B–H"}, {"frequency_cm-1": 2545, "symmetry": "A1g", "relative_intensity": null, "raman_active": true, "kinetic_energy": "H 91%", "motion": "stretches B–H"}, {"frequency_cm-1": 2567, "symmetry": "Eu (⊥ c)", "relative_intensity": 45, "raman_active": false, "kinetic_energy": "H 91%", "motion": "stretches B–H"}, {"frequency_cm-1": 2575, "symmetry": "A2u (∥ c)", "relative_intensity": 70, "raman_active": false, "kinetic_energy": "H 91%", "motion": "stretches B–H"}, {"frequency_cm-1": 2576, "symmetry": "Eg", "relative_intensity": null, "raman_active": true, "kinetic_energy": "H 91%", "motion": "stretches B–H"}, {"frequency_cm-1": 2597, "symmetry": "A1g", "relative_intensity": null, "raman_active": true, "kinetic_energy": "H 91%", "motion": "stretches B–H"}]}, "structure": {"cell": {"a": 10.498, "c": 11.839}, "sites": [["Cs", "9d", 0.5, 0, 0.5], ["B", "18h", 0.0564, 0.9436, 0.3866], ["B", "18h", 0.0912, 0.9088, 0.5269], ["H", "18h", 0.0966, 0.9034, 0.3067], ["H", "18h", 0.1559, 0.8441, 0.5469], ["Br", "3a", 0, 0, 0]], "relaxed_in": "r²SCAN", "starting_structure": "a calculated one from the Materials Project"}, "ground_state": {"method": "r²SCAN", "program": "dft", "energy_above_hull_meV_per_atom": 0, "magnetic_order": "none"}, "notes_on_the_results": {"notes": ["The Born charges, as means over directions and each element's atoms, are 1.36 for Cs, 0.06 for B, −0.29 for H and −1.31 for Br. A line's dipole needn't follow from the mean Born charges, since their principal values run from −0.15 to 0.42 for B and from −0.64 to −0.10 for H."]}, "run_times": {"this_property": ["r²SCAN DFPT Γ-point phonons, permittivity and Born charges with their ground state (28 atoms, 32 k-points, further k-points of its own for the field's response): 45 s on 16 vCPUs (AMD EPYC)."]}}